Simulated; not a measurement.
{"formula": "Ag6TiF12", "space_group": "R-3", "property": "orbital make-up of the electronic states", "method": {"name": "r²SCAN, with Löwdin's projections of the states", "program": "our DFT code", "known_error": "In our tests on 61 crystals, our DFT code and VASP agreed within 0.05 eV on a centre and 1 point on a share nine times in ten, but another choice of orbitals often changes a share by 10 to 60% of itself, and typically moves a centre by 0.1 eV, or by 0.3 for an early metal's d and 0.7 for a metal's p."}, "notes": ["Our DFT code projects the states on free atoms' orbitals, made orthogonal by Löwdin's method, and our own script averages over energy, so counts and shares are approximate.", "A shell's centre is the mean energy of the middle 80% of its filled states, over all its element's atoms, and its marks are the means around their 10% and 90% points. Its count includes its share of the bonds, so a formally empty shell has one too.", "What a shell has below the lowest energy that is counted, as in the 2s bands of N, O and F, is left out, so its count can be short.", "Energies are from the Fermi level, and states are counted down to −12 eV. A shell may have gaps between its marks, so its centre is a mean and needn't be a level. Weight in a distant band can pull a mark far out, and the centre too.", "Densities of states are of both spins, and are converged to about 5%, except beside narrow peaks and in dips. Those at the Fermi level are averaged over about 0.1 eV, so beside a steep edge they take in its tail.", "The rest of the states lies in shells that aren't named, such as most elements' outer s, or in no orbital, as between the atoms. Most metals' empty p shells aren't projected on, so their neighbours' counts and shares take in part of that weight.", "The remaining notes are on the crystal's structure and ground state.", "Without a U, r²SCAN can turn an insulating oxide or halide with moments into a metal.", "r²SCAN can give a metal moments that are too large, or that the real one lacks, and can choose the wrong order."], "values": {"filled_shells": {"Ag 4d": {"electrons_per_atom": 9.7, "centre_eV": -1.72, "lower_mark_eV": -4.0, "upper_mark_eV": -0.7}, "Ti 3d": {"electrons_per_atom": 1.7, "centre_eV": -5.76, "lower_mark_eV": -6.2, "upper_mark_eV": -3.6}, "F 2p": {"electrons_per_atom": 5.6, "centre_eV": -4.45, "lower_mark_eV": -5.8, "upper_mark_eV": -2.3}}, "states_at_the_fermi_level_per_eV_per_atom": 0.44, "mean_states_per_eV_per_atom_in_ranges_from_the_fermi_level": {"−1.5 to 0 eV": 0.88, "−0.3 to 0 eV": 0.43, "0 to 0.3 eV": 0.34, "0 to 1.5 eV": 0.069}, "shares_at_the_fermi_level_percent": {"Ag 4d": 68, "F 2p": 27, "Ti 3d": 1, "the rest": 4}, "states_at_the_fermi_level_per_eV_per_atom_of_its_element": {"Ag 4d": 0.94, "Ti 3d": 0.063, "F 2p": 0.19}}, "structure": {"cell": {"a": 10.072, "c": 9.614}, "sites": [["Ag", "18f", 0.0414, 0.2464, 0.65], ["Ti", "3a", 0, 0, 0], ["F", "18f", 0.021, 0.234, 0.3993], ["F", "18f", 0.0558, 0.1742, 0.8899]], "relaxed_in": "r²SCAN", "starting_structure": "a calculated one from the Alexandria database"}, "ground_state": {"method": "r²SCAN", "program": "our DFT code", "energy_above_hull_meV_per_atom": 7, "magnetic_order": "ferromagnetic"}, "notes_on_the_results": {"notes": ["Within 1.5 eV of the Fermi level the density of states, per eV and atom and averaged over about 0.1 eV, is highest (2.36) at the lower end of that range. Within 1.5 eV of the Fermi level it is lowest (0.000) at +1.20 eV.", "The remaining notes are on the crystal's structure and ground state.", "The ground state's Fermi level lies about 0.3 eV below a gap of about 1.8 eV, with 2 holes between them for every 19 atoms."]}, "run_times": {"this_property": ["Our DFT code, r²SCAN single point with density of states (19 atoms, 6×6×6 k-mesh, 10×10×10 k-mesh for the density of states, spin-polarised): 3.0 min on 16 vCPUs (Intel Xeon)."]}}